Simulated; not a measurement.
{"formula": "Li2CuO2", "space_group": "C2/m", "property": "effective masses", "method": {"name": "r²SCAN without spin–orbit coupling or phonons, as the bare bands' conductivity masses, averaged over each edge's carriers at 300 K", "program": "The DFT code and BoltzTraP2 26.3.1"}, "notes": ["A carrier's mass is the harmonic mean over directions.", "The distance to the next band is the least at one k-point, among the states within 0.1 eV of the edge.", "The masses are averaged over magnetic domains.", "The moments are held in their order, which a real crystal may have lost at 300 K. Another order, even of nearly the same energy, can halve or double a heavy mass.", "The magnetic cell is 4 times as large as the crystal's primitive cell. That folds the bands, so the next band can be the same one, brought from another wavevector.", "The remaining notes are on the crystal's structure and ground state.", "A real form can lie above another if it is made at high pressure or temperature. DFT can also misrank two forms, as r²SCAN puts rutile above anatase, and hcp Co above bcc.", "r²SCAN binds monovalent Cu in oxides too weakly against divalent Cu and the metal, by about 0.1 eV for each Cu atom in our test against measurement. So it makes Cu₂O unstable against CuO and Cu, though the real one is stable.", "r²SCAN can choose the wrong magnetic order, or give one to a crystal that really has none."], "caution": "Some of these results are doubtful; see the notes after them.", "structure": {"cell": {"a": 6.322, "b": 2.822, "c": 5.256, "beta": 103.1}, "sites": [["Li", "4i", 0.3272, 0, 0.3573], ["Cu", "2a", 0, 0, 0], ["O", "4i", 0.3936, 0, 0.7441]], "relaxed_in": "r²SCAN", "starting_structure": "a calculated one from the Materials Project"}, "values": {"electron_mass_mₑ": 4.6, "electron_masses_by_direction_mₑ": {"normal to the ab plane": 2.7, "along b": 4.1, "along a": 26}, "electron_density_of_states_mass_mₑ": 7.4, "effective_density_of_conduction_states_at_300_K_per_cm3": 5.1e+20, "distance_to_the_next_conduction_band_of_its_spin_eV": 0.08, "hole_mass_mₑ": 5.4, "hole_masses_by_direction_mₑ": {"normal to the ab plane": 2.7, "along b": 7.3, "along a": 22}, "hole_density_of_states_mass_mₑ": 7.5, "effective_density_of_valence_states_at_300_K_per_cm3": 5.2e+20, "distance_to_the_next_valence_band_of_its_spin_eV": 0.08}, "ground_state": {"method": "r²SCAN", "program": "dft", "energy_above_hull_meV_per_atom": 31, "magnetic_order": "antiferromagnetic"}, "notes_on_the_results": {"notes": ["The gap of these bands, 1.42 eV, is well under HSE06's, 3.62, but HSE06 can overstate the gaps of such compounds, so either may be the nearer.", "The remaining notes are on the crystal's structure and ground state.", "The crystal lies 31 meV per atom above another structure of this formula, a measured one (COD 1006072) in space group Immm.", "A non-collinear magnetic order, of which none was calculated, is likely to be lower.", "Without a U, the gap in r²SCAN of a compound with moments on an open d shell can be several times too narrow."], "on_the_method": {"known_error": "We have no test on magnets or on bands as narrow as its electrons' and holes', whose masses depend strongly on the functional, and whose real carriers often hop as small polarons."}}, "run_times": {"this_property": ["r²SCAN single point with band energies, 6 runs (20 atoms, 288 k-points, spin-polarised): from 27 s (bands at 2 k-points) to 53 s (bands at 320 k-points) on 16 vCPUs (AMD EPYC), summing to 4.2 min.", "BoltzTraP2, band interpolation and Boltzmann transport (20 atoms, 8 bands, 453 irreducible k-points): 10 s on 4 vCPUs (AMD EPYC).", "Together these used 68 vCPU-minutes."]}}